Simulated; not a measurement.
{"formula": "Gd3Mg3HgIn2", "space_group": "P-62m", "property": "plasma frequency and Fermi velocity", "method": {"name": "r²SCAN", "program": "The DFT code and BoltzTraP2 26.3.1", "known_error": "In our tests on 28 metals, its plasma frequencies missed the measured ones by 13% in the median and were mostly too high, most of all in the magnets Fe and FeSn, at 1.7 and 2.6 times the measured."}, "notes": ["BoltzTraP2 interpolated the bands from 2465 irreducible k-points. The sums over the Fermi surface are at 300 K, without spin–orbit coupling. The plasma frequency is Drude's, unscreened. All electrons are taken to have one mean free path λ, which isn't calculated. Correlations that make electrons heavier are left out.", "These are the figures of the magnetic order that is given, and can change much with that order.", "The remaining notes are on the crystal's structure and ground state.", "r²SCAN can choose the wrong magnetic order in a metal."], "caution": "The crystal's structure or ground state is in some doubt; see the notes after the results.", "values": {"plasma_frequency_eV": 1.86, "rms_fermi_velocity_1e5_m_per_s": 2.88, "resistivity_times_mean_free_path_1e-16_ohm_m2": 44.8, "lowest_plasma_frequency_eV": 1.19, "highest_plasma_frequency_eV": 2.74, "resistivity_times_mean_free_path_along_best_axis_1e-16_ohm_m2": 21.7, "resistivity_times_mean_free_path_along_worst_axis_1e-16_ohm_m2": 95.8}, "structure": {"cell": {"a": 7.554, "c": 4.639}, "sites": [["Gd", "3f", 0.4186, 0, 0], ["Mg", "3g", 0.7614, 0, 0.5], ["Hg", "1a", 0, 0, 0], ["In", "2d", "1/3", "2/3", 0.5]], "relaxed_in": "r²SCAN", "starting_structure": "a calculated one from the Open Quantum Materials Database"}, "ground_state": {"method": "r²SCAN", "program": "dft", "energy_above_hull_meV_per_atom": 0, "magnetic_order": "antiferromagnetic", "kind_of_order_is_decided_in_this_method": false}, "notes_on_the_results": {"notes": ["The plasma frequency is 1.19 eV in the ab plane and 2.74 along c, with a root mean square of 1.86. On their own k-mesh, these sums have 0.41 states per eV and atom at the Fermi level.", "The resistivity times λ is 95.8 × 10⁻¹⁶ Ω m² in the ab plane and 21.7 along c, with a harmonic mean of 44.8.", "The remaining notes are on the crystal's structure and ground state.", "The magnetic order is undecided, since the lowest states are too close to rank with confidence.", "In its magnetic order, a distortion shifts atoms by up to 0.01 Å, which is averaged out in the structure that is given."]}, "run_times": {"this_property": ["r²SCAN single point with band energies, 14 runs (18 atoms, 264 k-points, spin-polarised): from 54 s (bands at 50 k-points) to 7.7 min (bands at 493 k-points) on 16 vCPUs, summing to 74 min.", "BoltzTraP2, band interpolation and Boltzmann transport, 5 runs (18 atoms, 24 bands): from 3 s (50 irreducible k-points) to 36 s (2,465 irreducible k-points) on 4 vCPUs (AMD EPYC), summing to 53 s.", "Together these used 20 vCPU-hours."]}}